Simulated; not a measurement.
{"formula": "La2PdAg3", "space_group": "Pmm2", "property": "optical response and colour of a metal", "method": {"name": "r²SCAN", "program": "dft", "known_error": "In our tests on 21 metals, its reflectance near 633 nm missed the measured one by 4 percentage points in the median, but by 19 to 28 in copper, TiN and AuAl₂, and in an earlier test by 38 in VN."}, "notes": ["The spectrum is that of independent particles, without local fields or spin–orbit coupling. The free electrons' damping isn't calculated, but taken as 0.1 eV. The transitions between bands are smeared by 0.1 eV, and their lifetimes, which would smooth peaks and dips, are left out.", "A reflectance is a flat surface's at normal incidence, and the colour is that of its mirror reflection in daylight. They and ε are means over polarisations. The film is free-standing and has that mean ε, and the sunlight is AM1.5G. The sphere is far smaller than the wavelength, and a value for a range is a mean over photon energy.", "r²SCAN puts the filled d bands of Ag too high, so any transitions from them begin too low, in a true metal by some tenths of an eV. r²SCAN misplaces the f levels of La, so the transitions from or to them are unreliable.", "The lowest plasmon is taken as the first energy at which ε₁ rises through zero with an ε₂ under 2, or under 5 if that zero is sharp. The strongest peak of energy loss can lie far higher. Over 8 eV ε₁ often grazes zero, so the plasmon can be many eV wide, and another zero could have counted. Its energy hasn't been tested against measurement."], "values": {"unscreened_plasma_energy_of_free_electrons_eV": 4.12, "least_unscreened_plasma_energy_over_polarisations_eV": 3.53, "polarisation_of_plasmon_and_onset": "along b", "lowest_plasmon_eV": 10.26, "interband_onset_eV": null, "reflectance_percent": {"450 nm": 42, "550 nm": 48, "633 nm": 55, "650 nm": 58}, "permittivity_at_633_nm": {"ε1": -4.6, "ε2": 9.7}, "interband_ε2": {"0.5 eV": 48, "0.75 eV": 44, "1 eV": 38, "1.25 eV": 29, "1.5 eV": 17, "2 eV": 9.5, "3 eV": 8.5, "5 eV": 5.2}, "plasmonic_quality_−ε1/ε2_at_633_nm": 0.47, "colour_CIELAB": {"L*": 76, "a*": 2, "b*": 7, "C*": 7}, "sunlight_absorbed_by_an_opaque_piece_percent": 39, "daylight_through_a_10_nm_film_percent": 40, "width_of_hyperbolic_range_eV": 0.0, "absorption_of_a_small_sphere_in_water_um2_per_um3": {"400 to 700 nm": 27, "700 to 1350 nm": 5.5}, "mean_interband_ε2_from_800_to_2500_nm": 35}, "structure": {"cell": {"a": 3.747, "b": 4.797, "c": 8.087}, "sites": [["La", "1a", 0, 0, 0], ["La", "1b", 0, 0.5, 0.4625], ["Pd", "1c", 0.5, 0, 0.3069], ["Ag", "1c", 0.5, 0, 0.6452], ["Ag", "1d", 0.5, 0.5, 0.1429], ["Ag", "1d", 0.5, 0.5, 0.8061]], "relaxed_in": "r²SCAN", "starting_structure": "a calculated one from the Alexandria database"}, "ground_state": {"method": "r²SCAN", "program": "dft", "energy_above_hull_meV_per_atom": 39, "magnetic_order": "none"}, "notes_on_the_results": {"notes": ["The free electrons' plasma energy is 4.12 eV (3.5 along a, 4.5 along b and 4.3 along c). The plasmon is given for light polarised along b, where the crystal conducts best. That polarisation's ε₁ first rises through zero at 3.08 eV, but with an ε₂ of 7.1 that is too damped to count as a plasmon. The lowest zero that is sharp, or has little loss, is the plasmon at 10.26 eV.", "For light polarised along b, the ε₂ of the transitions between bands is already over 1 at 0.3 eV, the lowest energy that is looked at, so no onset is given. A clear window, in which it stays under 1 just above the plasmon, is looked for only where the plasmon lies under 5 eV.", "At 633 nm, by axis, ε is −1.2 + 12i along a, −6.5 + 8.1i along b and −6.0 + 9.5i along c. Depending on the polarisation, it reflects 47% along a, 61% along b and 58% along c, a contrast of 14 points.", "The absorption of a small sphere of it in water has no strong, clear peak between 0.5 and 5 eV, but rises to 71 μm² per μm³ by 5 eV. The sphere's plasmon needs ε₁ near −3.5 and a small ε₂.", "From 4.50 eV to 5.37 eV, ε₁ is negative for one polarisation and positive for another, and that is the widest of several such stretches. But to count as hyperbolic it has to be larger in size than ε₂ in both, and no such range is 0.05 eV wide. Within that stretch it comes nearest at 5.09 eV, where ε is −0.89 + 4.7i along a, 1.0 + 5.5i along b and 1.1 + 6.1i along c."]}, "run_times": {"this_property": ["r²SCAN single point with independent-particle optics (6 atoms, 432 k-points, 216-point k-mesh for the optics, 120 bands, k·p interpolation between the k-points): 61 s on 4 vCPUs (AMD EPYC)."]}}